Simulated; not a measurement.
{"title": "The resistivity that dilute Mg adds to Cu", "method": "Plane-wave PAW DFT in our DFT code, at 570 eV with a Fermi–Dirac smearing of 0.1 eV. In a small cell of 64 sites, r²SCAN relaxed each defect from one or more shaken starts with no symmetry, and the lowest end was searched for lower electronic and magnetic states in each functional but LAK, which is run without spin, and only where r²SCAN finds no moment. A moment that gains under 0.01 eV is dropped. That form, and up to two within 0.2 eV of it, were then relaxed with their symmetry held in a large cell of 216 sites at the crystal's own lattice, which chose between them. The resistivity is that of a lone defect in the infinite metal, to all orders in the large cell's self-consistent potential (on 4×4×4 k-points), and is averaged over its equivalent sites and orientations. One at.% is one defect for each 100 of the crystal's atoms. PBEsol, RPBE and LAK take the same structure, scaled to their own volume of the crystal. It's the cold, dilute limit, with no phonons, clusters or Kondo effect, and with no spin–orbit coupling unless that is named.", "our tests": "In our r²SCAN tests on about ten symmetric defects in six good metals, a denser mesh or a smearing of 0.04 eV changed the resistivity by at most 2%, and a cell of half the size by at most 4% (or 5% for one very weak scatterer). On 28 impurities' places, about twice as many fresh starts of the same kinds found nothing lower by more than about 0.01 eV, but other kinds of start often did. The functionals' spread is no bound on the error. Where H, B, C, N, O, F, P, S, Cl or Ar stands for a host atom, it was also searched from farther off that site. That found a lower form or pair at about one site in five, as their records say. Other guests had that search only in a few roomy hosts. About 600 of the searched sites also had a wider search in VASP, which led to a still lower form or pair at about 4% of them, so some of the rest probably have one too.", "lab check": "This method passed its lab check on elemental metals. The main method differed from the measured residual resistivities of 67 solutes and vacancies, in 12 elemental metals, by 30% on average, where our limit for passing is 35%. The 6 vacancies were off by a factor of 1.6 on average (5 too high), and the 12 solutes in cobalt by a factor of 1.6 on average (11 too low). The worst was a magnetic solute, too low by a factor of 4.9 in r²SCAN, but within a quarter in three other functionals. The main method differed from 6 less certain values, among them Ru's only two, by a factor of 2.3 on average. We found no measurement for Rh, Ir or a compound.", "host": {"formula": "Cu", "structure": "fcc", "space group": "Fm-3m (225)", "a, b and c in r²SCAN, Å": [3.576, 3.576, 3.576]}, "defects": [{"defect": "Mg on the Cu site", "the added resistivity in the dilute limit, in µΩ·cm per at.%, as a mean over directions": {"r²SCAN": 0.687, "PBEsol": 0.68, "RPBE": 0.595, "LAK": 0.6}, "the methods' range, as % of their mean": 14, "that resistivity from the small cell, in r²SCAN": {"relaxed": 0.658, "with the host's atoms left on their sites": 0.683}, "the relaxed defect, in r²SCAN": {"nearest atoms' distances from it, Å (and those of their sites in the perfect crystal)": ["12 Cu at 2.58 (2.53)"], "largest move of a host atom, Å": 0.05, "swelling of the crystal at a fixed number of sites, Å³, from the stress": 5.6, "Bader charge, e": 1.59}, "search": {"starts": 1}}], "series": ["The resistivity of Mg in place of an atom in conductors for wiring", "The resistivity of foreign atoms on the Cu site of Cu"], "structures, in r²SCAN": {"crystal": {"primitive vectors, Å": [[0.0, 1.7879, 1.7879], [1.7879, 0.0, 1.7879], [1.7879, 1.7879, 0.0]], "atoms, Å": ["Cu 0 0 0"], "supercell, in primitive vectors": [[6, 0, 0], [0, 6, 0], [0, 0, 6]]}, "Mg on the Cu site": {"place in the crystal, Å": [0.0, 0.0, 0.0], "nearest atoms, from there": ["Mg 0 0 0", "Cu 1.826 1.826 0", "Cu -1.826 -1.826 0", "Cu 1.826 0 1.826", "Cu 0 -1.826 1.826", "Cu -1.826 0 -1.826", "Cu 0 1.826 -1.826", "Cu 0 1.826 1.826", "Cu -1.826 0 1.826", "Cu -1.826 1.826 0", "Cu 0 -1.826 -1.826", "Cu 1.826 0 -1.826", "Cu 1.826 -1.826 0", "Cu 0 0 3.565", "Cu 0 3.565 0", "Cu -3.565 0 0", "Cu 3.565 0 0", "Cu 0 -3.565 0", "Cu 0 0 -3.565"]}}, "run_times": ["r²SCAN relaxation of the perfect crystal in our DFT code (1 atoms): 4 s on 8 vCPUs (AMD EPYC).", "r²SCAN relaxations from several starts, without symmetry, in our DFT code (64 atoms): 556 s on 16 vCPUs (AMD EPYC).", "r²SCAN search for lower electronic states in our DFT code (64 atoms): 313 s on 16 vCPUs (AMD EPYC).", "PBEsol stresses of the perfect crystal, for its volume, in our DFT code (1 atoms): 5 s on 8 vCPUs (AMD EPYC).", "PBEsol search for lower electronic states in our DFT code (64 atoms): 137 s on 16 vCPUs (AMD EPYC).", "RPBE stresses of the perfect crystal, for its volume, in our DFT code (1 atoms): 6 s on 8 vCPUs (AMD EPYC).", "RPBE search for lower electronic states in our DFT code (64 atoms): 149 s on 16 vCPUs (AMD EPYC).", "r²SCAN relaxation in our DFT code (216 atoms): 114 s on 16 vCPUs (AMD EPYC).", "r²SCAN residual resistivity in our DFT code, 3 runs (64 to 216 atoms): 37 to 362 s each on 16 vCPUs (AMD EPYC).", "PBEsol residual resistivity in our DFT code (216 atoms): 260 s on 16 vCPUs (AMD EPYC).", "RPBE residual resistivity in our DFT code (216 atoms): 251 s on 16 vCPUs (AMD EPYC).", "LAK stresses of the perfect crystal, for its volume, in our DFT code (1 atoms): 6 s on 8 vCPUs (AMD EPYC).", "LAK residual resistivity in our DFT code (216 atoms): 297 s on 16 vCPUs (AMD EPYC).", "r²SCAN single point on the perfect supercell in our DFT code, 2 runs (64 to 216 atoms): 12 to 35 s each on 16 vCPUs (AMD EPYC).", "PBEsol single point on the perfect supercell in our DFT code (216 atoms): 30 s on 16 vCPUs (AMD EPYC).", "RPBE single point on the perfect supercell in our DFT code (216 atoms): 32 s on 16 vCPUs (AMD EPYC).", "r²SCAN stresses of the perfect crystal, for its volume, in our DFT code (1 atoms): 7 s on 8 vCPUs (AMD EPYC)."]}